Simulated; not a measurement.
{"formula": "V2Mn2Ga", "space_group": "I4mm", "property": "magnetocrystalline anisotropy and orbital moments", "method": {"name": "r²SCAN with spin–orbit coupling, in the projected form, by second variation, summed by tetrahedra", "program": "dft", "known_error": "On 20 ferromagnetic metals in our tests, given their measured structures and orders, it had the measured easy direction for 16 and the anisotropy constant within a factor of two for 10, but another order can reverse its sign. r²SCAN has no unique form for spins that can tilt. On 60 random magnets with small cells, in the DFT code but with smearing, older PAW data and coarser k-meshes, the spin–orbit part in its multicollinear form, which we trust less, differed from the projected form's by a median of 21%, and had the other sign for 6. In the projected form, second variation came within 10% of self-consistent runs for 56 of the 58 of those that had both."}, "notes": ["The anisotropy is for 0 K, and includes the dipolar energy. We haven't tested the orbital moments against measurements.", "The remaining notes are on the crystal's structure and ground state.", "r²SCAN can give a metal moments that are too large, or that the real one lacks, and can choose the wrong order.", "r²SCAN's large moments on V or Mn made several metals' volumes over 5% too large in our tests."], "structure": {"cell": {"a": 3.129, "c": 14.352}, "sites": [["V", "2a", 0, 0, 0], ["V", "2a", 0, 0, 0.2036], ["Mn", "2a", 0, 0, 0.408], ["Mn", "2a", 0, 0, 0.608], ["Ga", "2a", 0, 0, 0.8064]], "relaxed_in": "r²SCAN", "starting_structure": "a calculated one from the Alexandria database"}, "values": {"anisotropy_constant_MJ_per_m3": -0.18, "anisotropy_energy_meV_per_magnetic_atom": -0.02, "easy_plane_at_right_angles_to": "c", "direction_is_clear_of_the_k_point_error": true, "spin_magnetisation_T": 0.18, "orbital_moments_μB": {"spins along c": {"V1": -0.023, "V2": -0.025, "Mn1": 0.01, "Mn2": 0.01}, "spins along a": {"V1": -0.023, "V2": -0.025, "Mn1": 0.012, "Mn2": 0.008}}}, "ground_state": {"method": "r²SCAN", "program": "dft", "energy_above_hull_meV_per_atom": 30, "magnetic_order": "ferrimagnetic"}, "notes_on_the_results": {"notes": ["In the calculated order, spins are opposed in all of the Mn1–V1 pairs at 2.58 Å and in all of the Mn2–V2 pairs at 2.60 Å. An element's sites are numbered as they come in the structure. The real crystal's pattern can be another.", "Spin–orbit coupling is added to the collinear state by second variation. In r²SCAN the spin moments within atomic spheres are V1 −2.10, V2 −2.18, Mn1 3.28, Mn2 3.02, Ga −0.05 μB. The magnetic atoms are taken to be those of V1, V2, Mn1 and Mn2.", "The spins lie in the plane at right angles to c. Along c they cost 0.0203 meV per magnetic atom more, so K = −0.185 MJ/m³, to within about 0.013 from the k-points and how they are summed.", "In meV per magnetic atom, the energy along a less that along c is made of −0.0116 from spin–orbit coupling in second variation with smearing, +0.0004 from removing the smearing and −0.0090 from the dipolar fields between the atoms (without a sample's shape). Half the change in each element's spin–orbit energy is V +0.0051, Mn −0.0121, Ga −0.0044. That splits what two elements cause together equally between them, and would add up to the first part if second order were exact.", "Orbital moments are means over a site's atoms, projected on orthogonalised (Löwdin) atomic orbitals, in second variation, and positive where parallel to the atom's spin.", "The anisotropy field 2|K|/M would be 2.59 T, but no field, magnetic hardness or energy product is given as a value where μ₀M is under 0.2 T.", "The dipolar part is summed over the spin density of the run without spin–orbit coupling. It leaves out each atom's field on itself, taking an atom to be all the points that lie nearest to it. With touching spheres as the atoms, it would be −0.0079 meV per magnetic atom, in place of −0.0090.", "In its projected form, r²SCAN sees the spin density only along the direction that is being tested, so a tilt of the spins away from that direction has no exchange field.", "The finest k-mesh has 4,608 points. The directions' energies are summed on it by tetrahedra, which have no smearing but converge more slowly with the k-mesh. The density, the spin and orbital moments and the elements' shares have a Gaussian smearing of 0.1 eV. The PAW data and the cutoff, of 528 eV, are the defaults of the DFT code."]}, "run_times": {"this_property": ["r²SCAN single point (5 atoms, 576 k-points, spin-polarised): 34 s on 4 vCPUs (Intel Xeon).", "NumPy and SciPy, dipolar sum over the spin density: 4 s on 4 vCPUs (Intel Xeon).", "r²SCAN single point with force-theorem magnetic anisotropy, continued from the converged state (5 atoms, 576 k-points, 4,608-point k-mesh for the non-self-consistent bands, spin-polarised): 3.9 min on 4 vCPUs (Intel Xeon).", "Together these used 18 vCPU-minutes."]}}